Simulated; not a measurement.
{"series": "Loss of PMe3 from Ni(PMe3)ₙ as a neutral molecule, in the gas", "what_changes": "the number of ligands, n", "about": "These values are gathered from the members' own records, and the series may have further members that aren't given here. A pair of members is compared in the methods that have both. The methods disagree on it if two put it in opposite orders, each by more than any stated margin, and it's otherwise too close to tell if one is within that margin. Signs are counted likewise. A percentage is null where the mean size is within the margin. Agreement between methods doesn't show that they're right.", "quantities": [{"quantity": "the reaction's enthalpy at 298 K, in kJ/mol", "methods_and_checks": ["Single points, in Gaussian bases, on PBE0-D3(BJ) structures, with shared vibrational and spin–orbit terms. CCSD(T) is in a triple-zeta basis, with MP2's correction to quadruple zeta. A member may never have been made. The check that follows covers only the members that are marked as within it. On 25 measured binding enthalpies of neutral ligands (mostly CO on transition metals, and amines and ethers on group 13), ωB97M-V is off by a mean of 13 kJ/mol (12%), and misses the marks that were set beforehand."], "members": [{"member": "Ni(PMe3)4", "note": "It's within the check. ", "ωB97M-V": 137.7, "PBE0-D3(BJ)": 148.7, "r²SCAN-D4": 155.7, "ωB97M(2)": 183.4}, {"member": "Ni(PMe3)3", "note": "It's within the check.", "ωB97M-V": 130.5, "PBE0-D3(BJ)": 143.8, "r²SCAN-D4": 157.9, "ωB97M(2)": 167.6, "CCSD(T)": 139.1}, {"member": "Ni(PMe3)2", "note": "It's within the check. ωB97M-V's reaction energy is 53 kJ/mol below CCSD(T)'s 231 (both electronic), so the main value is unsure. In ωB97M-V, Ni(PMe3) is a mixture of spins (⟨S²⟩ is 0.15, against 0.00 for a pure singlet), and its energy isn't corrected for that. In ωB97M-V the triplet of Ni(PMe3) is only 8 kJ/mol higher, which is too little to be sure of its spin. CCSD(T) is unsure for Ni(PMe3), whose T1 diagnostic is 0.102.", "ωB97M-V": 172.4, "PBE0-D3(BJ)": 179.2, "r²SCAN-D4": 205.3, "ωB97M(2)": 222.6, "CCSD(T)": 225.3}], "agreement": {"margin": 4.0, "all methods": {"on_each_member's_sign": {"agree": 3, "disagree": 0}, "on_each_pair's_order": {"agree": 2, "disagree": 0, "too_close_to_tell": 1}}, "PBE0-D3(BJ) against ωB97M-V": {"on_each_member's_sign": {"agree": 3, "disagree": 0}, "on_each_pair's_order": {"agree": 3, "disagree": 0}, "mean_difference": 10.4, "mean_absolute_difference_as_percent_of_the_mean_size": 7.1, "mean_absolute_difference_in_changes_between_members_as_percent_of_their_mean_size": 15.5}, "r²SCAN-D4 against ωB97M-V": {"on_each_member's_sign": {"agree": 3, "disagree": 0}, "on_each_pair's_order": {"agree": 2, "disagree": 0, "too_close_to_tell": 1}, "mean_difference": 26.1, "mean_absolute_difference_as_percent_of_the_mean_size": 17.8, "mean_absolute_difference_in_changes_between_members_as_percent_of_their_mean_size": 35.6}, "ωB97M(2) against ωB97M-V": {"on_each_member's_sign": {"agree": 3, "disagree": 0}, "on_each_pair's_order": {"agree": 3, "disagree": 0}, "mean_difference": 44.3, "mean_absolute_difference_as_percent_of_the_mean_size": 30.2, "mean_absolute_difference_in_changes_between_members_as_percent_of_their_mean_size": 31.3}, "CCSD(T) against ωB97M-V": {"on_each_member's_sign": {"agree": 2, "disagree": 0}, "on_each_pair's_order": {"agree": 1, "disagree": 0}, "mean_difference": 30.8, "mean_absolute_difference_as_percent_of_the_mean_size": 20.3, "mean_absolute_difference_in_changes_between_members_as_percent_of_their_mean_size": 105.7}}}, {"quantity": "the length of the bond that breaks, in Å", "methods_and_checks": ["Relaxed in PBE0-D3(BJ), in the DFT code. On 33 measured gas-phase bond lengths, PBE0-D3(BJ) is off by a mean of 0.009 Å (0.5%), and passes the marks that were set beforehand."], "members": [{"member": "Ni(PMe3)4", "PBE0-D3(BJ)": 2.123}, {"member": "Ni(PMe3)3", "PBE0-D3(BJ)": 2.112}, {"member": "Ni(PMe3)2", "PBE0-D3(BJ)": 2.1}]}]}